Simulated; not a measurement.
{"formula": "Sr6Se5", "space_group": "C2/m", "property": "band gap under pressure", "method": {"name": "r²SCAN+rVV10, from cells of slightly less and more volume with the shape and atoms relaxed, at 0 K", "program": "dft", "known_error": "In our tests of r²SCAN on nine mostly stiff crystals without moments, the gap's dE/d ln V was on average 1.0 eV from the measured one and its dE/dP 7 meV per GPa, though a soft crystal's error per GPa can be many times that."}, "caution": "The crystal's structure or ground state is in some doubt; see the notes after the results.", "structure": {"cell": {"a": 7.625, "b": 13.206, "c": 7.627, "beta": 109.5}, "sites": [["Sr", "4i", 0.252, 0, 0.7492], ["Sr", "8j", 0.2482, 0.3346, 0.7484], ["Se", "2a", 0, 0, 0], ["Se", "4g", 0, 0.3322, 0], ["Se", "4h", 0, 0.1665, 0.5]], "relaxed_in": "r²SCAN+rVV10", "starting_structure": "a guess, made by putting other elements into a known structure and scaling its cell"}, "values": {"gap_slope_with_pressure_meV_per_GPa": -29.8, "gap_slope_with_log_volume_eV": 1.16, "least_direct_gap_slope_with_log_volume_eV": 1.29, "hydrostatic_bulk_modulus_GPa": 39.0}, "ground_state": {"method": "r²SCAN+rVV10", "program": "dft", "energy_above_hull_meV_per_atom": 43, "band_gap_eV": 0.41, "magnetic_order": "none"}, "notes_on_the_results": {"notes": ["With 2% less and more volume (steps of 0.02 in ln V), and the shape and atoms relaxed, the pressure changes by +0.81 and −0.75 GPa, which is a bulk modulus of 39.0 GPa. Each 1% of volume changes a by 0.33%, b by 0.34% and c by 0.33%, and the angles too.", "The r²SCAN+rVV10 gap changes by −23 meV when squeezed and by +23 meV when stretched, so dE/d ln V is 1.16 eV and dE/dP is −29.8 meV per GPa.", "The least direct gap changes by −25 meV when squeezed and by +26 meV when stretched, so its dE/d ln V is 1.29 eV and its dE/dP is −33.1 meV per GPa.", "The remaining notes are on the crystal's structure and ground state.", "In r²SCAN+rVV10, a gap as narrow as this crystal's is often half the real one, or less."]}, "run_times": {"this_property": ["r²SCAN+rVV10 relaxation in a fixed cell, 7 runs (11 atoms, 96 k-points): from 9 s (1 step) to 28 s (3 steps) on 16 vCPUs (AMD EPYC), summing to 1.8 min.", "r²SCAN+rVV10 single point with band energies, 3 runs (11 atoms, 4×4×4 k-mesh): from 7 s (bands at 45 k-points) to 12 s (bands at 58 k-points) on 16 vCPUs (AMD EPYC), summing to 28 s.", "Together these used 36 vCPU-minutes."]}}